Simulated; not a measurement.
{"formula": "Cs2AgGaF6", "space_group": "Fm-3m", "property": "electric field gradients and quadrupole couplings", "method": {"name": "r²SCAN", "program": "dft", "known_error": "In our tests on 74 crystals, 83 quadrupole couplings of various elements lay typically 10% from the measured ones, and within 25% four times in five, though small ones can be far off."}, "notes": ["The gradients are for atoms at rest. Vzz is the tensor's principal value of largest size.", "The remaining notes are on the crystal's structure and ground state.", "r²SCAN puts Cu's and Ag's filled d levels too high, so such a compound's gap is typically 1 to 2 eV too narrow, and can close."], "values": {"sites": {"Cs": {"Vzz_1e21_V_per_m2": 0.0}, "Ag": {"Vzz_1e21_V_per_m2": 0.0}, "Ga": {"Vzz_1e21_V_per_m2": 0.0}, "F": {"Vzz_1e21_V_per_m2": 10.7, "asymmetry": 0.0, "Vzz_axis": "along ⟨100⟩ (towards a neighbouring Ga)"}}}, "structure": {"cell": {"a": 8.794}, "sites": [["Cs", "8c", 0.25, 0.25, 0.25], ["Ag", "4a", 0, 0, 0], ["Ga", "4b", 0.5, 0.5, 0.5], ["F", "24e", 0.2828, 0, 0]], "relaxed_in": "r²SCAN", "starting_structure": "a calculated one from the Materials Project"}, "ground_state": {"method": "r²SCAN", "program": "dft", "energy_above_hull_meV_per_atom": 0, "magnetic_order": "none"}, "notes_on_the_results": {"notes": ["Among the atoms of F, Vzz lies along 3 different directions.", "By Löwdin's projections, F's p orbital along the axis of Vzz holds 1.79 electrons, and the two across it 1.91 each on average. These counts move charge from anions to cations, so they compare only between sites with like neighbours, and to about 0.03 electron. In our tests an imbalance of under 0.2 electron followed the gradient poorly."]}, "run_times": {"this_property": ["r²SCAN single point with electric field gradients (10 atoms, 6×6×6 k-mesh): 8 s on 4 vCPUs (Intel Xeon).", "r²SCAN single point (10 atoms, 6×6×6 k-mesh): 11 s on 4 vCPUs (Intel Xeon).", "Together these used 76 vCPU-seconds."]}}